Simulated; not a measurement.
{"formula": "Sr2LaSi6", "space_group": "P6/mmm", "property": "Bader charges", "method": {"name": "r²SCAN, with Bader's analysis of the density", "program": "our DFT code", "known_error": "In our tests on over 100 crystals, our DFT code's and VASP's mean charges of an element differed by 0.01 e in the median, and by about 0.3 e at most, in perchlorates, where our DFT code's match a calculation with all the electrons."}, "notes": ["A Bader charge is not an oxidation state: in a salt it's usually smaller, and in an alloy it also counts how the atoms share the space.", "Our own script averages the atoms' charges, and gives any maximum of the density on a bond between two like atoms of a non-metal or metalloid to those atoms.", "Electrons between the atoms, as in an electride, count as an atom's unless the density has a maximum there."], "values": {"mean_charges_e": {"Sr": 1.32, "La": 1.4, "Si": -0.67}, "mean_basin_volumes_Å3": {"Sr": 18.8, "La": 23.7, "Si": 23.4}}, "structure": {"cell": {"a": 7.139, "c": 4.569}, "sites": [["Sr", "2c", "1/3", "2/3", 0], ["La", "1a", 0, 0, 0], ["Si", "6k", 0.3315, 0, 0.5]], "relaxed_in": "r²SCAN", "starting_structure": "a calculated one from the Alexandria database"}, "ground_state": {"method": "r²SCAN", "program": "our DFT code", "energy_above_hull_meV_per_atom": 62, "magnetic_order": "none"}, "run_times": {"this_property": ["Our DFT code, r²SCAN single point with Bader charges (9 atoms, 539 k-points): 18 s on 4 vCPUs (AMD EPYC)."]}}